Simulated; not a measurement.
{"formula": "Co21Sn2B6", "space_group": "Fm-3m", "property": "electric field gradients and quadrupole couplings", "method": {"name": "r²SCAN", "program": "dft", "known_error": "In our tests on 74 crystals, none a known magnet or with a U, 83 quadrupole couplings lay typically 10% from the measured ones, but small ones can be far off, and in four salts with nearly degenerate d orbitals Fe's Mössbauer splittings were mostly 1.6 to 3 times too large."}, "notes": ["The gradients are for atoms at rest. Vzz is the tensor's principal value of largest size. A coupling is the size of eQVzz/h, for the isotope's tabulated quadrupole moment Q (Stone, IAEA, INDC(NDS)-0833, 2021). A site's number counts its element's sites in the structure's order.", "Spin–orbit coupling is left out, which can move the gradients at and beside Sn. In our tests it moved some heavy elements' by next to nothing, and Bi's in Bi₂Se₃ by over half.", "The gradients are those of the magnetic state, whose order, uneven filling of the orbitals or slight distortion can give a site a gradient or an asymmetry that the structure's symmetry forbids. Where it makes a site's atoms differ, the largest is given. An NQR line leaves out the hyperfine field of that order, which would split it.", "The remaining notes are on the crystal's structure and ground state.", "r²SCAN puts the magnetic metals Cr, Fe and Co too low in energy beside many of their compounds, so one that has been made can seem unstable, most of all where that element is among its competing phases. r²SCAN puts grey tin, the reference for Sn, about 0.1 eV per atom too far below white tin, the metal (against the real difference in Mehl et al., arXiv:2010.07168). So a metal's formation energy can be about 0.1 eV too high for each Sn atom, as our fit to measured intermetallics also finds, with a wide scatter. That changes its energy above the hull only where elemental Sn is a competing phase.", "r²SCAN can give a metal moments that are too large, or that the real one lacks, and can choose the wrong order."], "caution": "Some of these results are doubtful; see the notes after them.", "structure": {"cell": {"a": 10.514}, "sites": [["Co", "4a", 0, 0, 0], ["Co", "32f", 0.3856, 0.3856, 0.3856], ["Co", "48h", 0, 0.1704, 0.1704], ["Sn", "8c", 0.25, 0.25, 0.25], ["B", "24e", 0.2737, 0, 0]], "relaxed_in": "r²SCAN", "starting_structure": "a calculated one from the Materials Project"}, "values": {"sites": {"Co1": {"Vzz_1e21_V_per_m2": 0.0}, "Co2": {"Vzz_1e21_V_per_m2": -0.86, "asymmetry": 0.0, "isotope": "59Co", "quadrupole_coupling_size_MHz": 8.73, "highest_NQR_line_MHz": 1.87}, "Co3": {"Vzz_1e21_V_per_m2": 5.43, "asymmetry": 0.92, "isotope": "59Co", "quadrupole_coupling_size_MHz": 55.1, "highest_NQR_line_MHz": 10.7}, "Sn": {"Vzz_1e21_V_per_m2": 0.0}, "B": {"Vzz_1e21_V_per_m2": 0.36, "asymmetry": 0.0, "Vzz_axis": "along ⟨100⟩", "isotope": "11B", "quadrupole_coupling_size_MHz": 0.353, "highest_NQR_line_MHz": 0.176}}}, "ground_state": {"method": "r²SCAN", "program": "dft", "energy_above_hull_meV_per_atom": 39, "magnetic_order": "ferromagnetic"}, "notes_on_the_results": {"notes": ["Among the atoms of B, Vzz lies along 3 different directions.", "By Löwdin's projections, B's p orbital along the axis of Vzz holds 0.97 electrons, and the two across it 1.01 each on average. These counts move charge from anions to cations, so they compare only between sites with like neighbours, and to about 0.03 electron. In our tests an imbalance of under 0.2 electron followed the gradient poorly.", "At Co2 and Co3, a coarser mesh of k-points may change the gradient by up to a quarter, or by 0.04 × 10²¹ V/m² where it is small.", "Where the asymmetry is near 1, Vzz's sign and axis say little."]}, "run_times": {"this_property": ["r²SCAN single point with electric field gradients, 2 runs (29 atoms, spin-polarised): 48 s (6×6×6 k-mesh) and 57 s (7×7×7 k-mesh) on 16 vCPUs (AMD EPYC).", "r²SCAN single point (29 atoms, 7×7×7 k-mesh, spin-polarised): 59 s on 16 vCPUs (AMD EPYC).", "Together these used 44 vCPU-minutes."]}}